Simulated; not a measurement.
{"formula": "La2Ni4GaSi", "space_group": "P-3m1", "property": "electric field gradients and quadrupole couplings", "method": {"name": "r²SCAN", "program": "our DFT code", "known_error": "In our tests on 74 crystals, 83 quadrupole couplings of various elements lay typically 10% from the measured ones, and within 25% four times in five, though small ones can be far off."}, "notes": ["The gradients are for atoms at rest. Vzz is the tensor's principal value of largest size. A coupling is the size of eQVzz/h, for the isotope's tabulated quadrupole moment Q (Stone, IAEA, INDC(NDS)-0833, 2021). A site's number counts its element's sites in the structure's order."], "caution": "Some of these results are doubtful; see the notes after them.", "values": {"sites": {"La": {"Vzz_1e21_V_per_m2": -14.4, "asymmetry": 0.0, "isotope": "139La", "quadrupole_coupling_size_MHz": 71.7, "highest_NQR_line_MHz": 15.4}, "Ni1": {"Vzz_1e21_V_per_m2": 5.35, "asymmetry": 0.0, "isotope": "61Ni", "quadrupole_coupling_size_MHz": 21.0, "highest_NQR_line_MHz": 10.5}, "Ni2": {"Vzz_1e21_V_per_m2": 4.58, "asymmetry": 0.0, "isotope": "61Ni", "quadrupole_coupling_size_MHz": 17.9, "highest_NQR_line_MHz": 8.96}, "Ga": {"Vzz_1e21_V_per_m2": 9.73, "asymmetry": 0.0, "Vzz_axis": "along c", "isotope": "69Ga", "quadrupole_coupling_size_MHz": 40.2, "highest_NQR_line_MHz": 20.1}, "Si": {"Vzz_1e21_V_per_m2": 3.12, "asymmetry": 0.0}}}, "structure": {"cell": {"a": 4.088, "c": 9.875}, "sites": [["La", "2d", "1/3", "2/3", 0.2498], ["Ni", "2d", "1/3", "2/3", 0.5408], ["Ni", "2d", "1/3", "2/3", 0.9552], ["Ga", "1a", 0, 0, 0], ["Si", "1b", 0, 0, 0.5]], "relaxed_in": "r²SCAN", "starting_structure": "a calculated one from the Open Quantum Materials Database"}, "ground_state": {"method": "r²SCAN", "program": "our DFT code", "energy_above_hull_meV_per_atom": 23, "magnetic_order": "none"}, "notes_on_the_results": {"notes": ["By Löwdin's projections, Ga's p orbital along the axis of Vzz holds 0.84 electrons, and the two across it 0.94 each on average. These counts move charge from anions to cations, so they compare only between sites with like neighbours, and to about 0.03 electron. In our tests an imbalance of under 0.2 electron followed the gradient poorly.", "The gradient at Ni1 and Ni2 is less sure than the known error says. In our repeats of gradients over 0.3 × 10²¹ V/m² that passed our other checks, our DFT code's and VASP's sizes differed by over a quarter at 17 of 48 sites of Ni and 12 of 44 of Ir, against 4% of all others.", "At La, Ni1, Ni2 and Si, a coarser mesh of k-points may change the gradient by up to a quarter, or by 0.04 × 10²¹ V/m² where it is small."]}, "run_times": {"this_property": ["Our DFT code, r²SCAN single point with electric field gradients, 2 runs (8 atoms): 13 s (1,701 k-points) and 22 s (3,087 k-points) on 16 vCPUs (AMD EPYC).", "Our DFT code, r²SCAN single point (8 atoms, 576 k-points): 28 s on 4 vCPUs (AMD EPYC).", "Together these used 11 vCPU-minutes."]}}